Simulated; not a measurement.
{"formula": "Tl2SrThCl8", "space_group": "Pmmm", "property": "spin–orbit splittings at the band edges", "method": {"name": "r²SCAN with spin–orbit coupling", "program": "dft", "known_error": "In our tests on 11 semiconductors with no atom heavier than tellurium, r²SCAN's split-off energies were typically 5% under the measured ones (in Carrier and Wei, arXiv:cond-mat/0403409), while its gaps are usually too narrow, and its spin splittings have had only one test against measurement (Sakano et al., arXiv:1205.3005)."}, "notes": ["The bands, and so the gap, were made self-consistent with spin–orbit coupling, with no atom moved.", "The crystal has an inversion, which with time reversal keeps every level twofold, so no band's spins are split.", "Coordinates of k are in the reciprocal axes of the conventional cell.", "The remaining notes are on the crystal's structure and ground state.", "Without spin–orbit coupling, the gap in r²SCAN+rVV10 of a halide of Tl or Pb is typically about 10% too narrow."], "values": {"r²SCAN_gap_without_the_coupling_eV": 3.29, "r²SCAN_gap_with_the_coupling_eV": 3.22, "valence_top_at": "zone-boundary point k = (0, 0.5, 0)", "conduction_bottom_at": "zone-boundary point k = (0.5, 0, 0.5)", "valence_spin_splitting_meV": 0, "valence_spin_splitting_coefficient_α_eV_Å": 0, "conduction_spin_splitting_meV": 0, "conduction_spin_splitting_coefficient_α_eV_Å": 0}, "structure": {"cell": {"a": 4.846, "b": 7.508, "c": 9.762}, "sites": [["Tl", "2q", 0, 0, 0.2388], ["Sr", "1f", 0.5, 0.5, 0], ["Th", "1h", 0.5, 0.5, 0.5], ["Cl", "2m", 0, 0.2679, 0], ["Cl", "2n", 0, 0.2909, 0.5], ["Cl", "4v", 0.5, 0.2811, 0.2712]], "relaxed_in": "r²SCAN+rVV10", "starting_structure": "a calculated one from the Alexandria database"}, "ground_state": {"method": "r²SCAN+rVV10", "program": "dft", "energy_above_hull_meV_per_atom": 70, "magnetic_order": "none"}, "notes_on_the_results": {"notes": ["Without the coupling, neither edge is a threefold level that lies clear of the other bands, so no split-off energy is given.", "The remaining notes are on the crystal's structure and ground state.", "The crystal's relaxation began in space group P2/m with 12 atoms in the primitive cell, and ended within 0.03 Å of the higher symmetry of space group Pmmm."]}, "run_times": {"this_property": ["r²SCAN single point, 2 runs (12 atoms): 14 s (36 k-points) and 21 s (108 k-points) on 4 vCPUs (Intel Xeon).", "r²SCAN single point with band energies (12 atoms, 36 k-points, bands at 76 k-points): 14 s on 16 vCPUs (Intel Xeon).", "r²SCAN single point with band energies (12 atoms, 36 k-points, bands at 24 k-points): 22 s on 4 vCPUs (Intel Xeon).", "r²SCAN+SOC single point with band energies (12 atoms, 36 k-points, with a search for the band edges over many further k-points): 20 s on 16 vCPUs (Intel Xeon).", "Together these used 13 vCPU-minutes."]}}